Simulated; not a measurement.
{"formula": "LaAg2O4", "space_group": "C2/c", "property": "band gap and magnetic moments under pressure", "method": {"name": "r²SCAN, from cells of slightly less and more volume with the shape and atoms relaxed, at 0 K", "program": "dft", "known_error": "In our tests of r²SCAN on nine mostly stiff crystals without moments, the gap's dE/d ln V was on average 1.0 eV from the measured one and its dE/dP 7 meV per GPa, though a soft crystal's error per GPa can be many times that, and those tests say nothing of a magnet's slopes."}, "notes": ["The remaining notes are on the crystal's structure and ground state.", "r²SCAN can choose the wrong magnetic order, or give one to a crystal that really has none."], "caution": "Some of these results are doubtful; see the notes after them.", "structure": {"cell": {"a": 8.47, "b": 10.373, "c": 6.054, "beta": 133.45}, "sites": [["Ag", "4a", 0, 0, 0], ["Ag", "4c", 0.25, 0.25, 0], ["La", "4e", 0, 0.3754, 0.25], ["O", "8f", 0.1593, 0.181, 0.2086], ["O", "8f", 0.2002, 0.4256, 0.0878]], "relaxed_in": "r²SCAN", "starting_structure": "a guess, made by putting other elements into another crystal's structure, and relaxing or resizing it with learned potentials"}, "values": {"gap_slope_with_pressure_meV_per_GPa": -8.5, "gap_slope_with_log_volume_eV": 1.11, "least_direct_gap_slope_with_log_volume_eV": 0.34, "log_moment_slope_with_log_volume": 0.3, "hydrostatic_bulk_modulus_GPa": 130}, "ground_state": {"method": "r²SCAN", "program": "dft", "energy_above_hull_meV_per_atom": 0, "band_gap_eV": 0.52, "magnetic_order": "antiferromagnetic"}, "notes_on_the_results": {"notes": ["With 2% less and more volume (steps of 0.02 in ln V), and the shape and atoms relaxed, in the same magnetic order, the pressure changes by +2.71 and −2.50 GPa, which is a bulk modulus of 130 GPa. Each 1% of volume changes a by 0.44%, b by 0.13% and c by 0.38%, and the angles too.", "The r²SCAN gap changes by −23 meV when squeezed and by +21 meV when stretched, so dE/d ln V is 1.11 eV and dE/dP is −8.5 meV per GPa.", "The least direct gap changes by −8 meV when squeezed and by +5 meV when stretched, so its dE/d ln V is 0.34 eV and its dE/dP is −2.6 meV per GPa.", "The integral of the spin density's size, which is 0.15 μB per atom, changes by −0.61% when squeezed and by +0.58% when stretched, so d ln m/d ln V is 0.30.", "A slope of under 1 eV in the volume is within the method's error, so even its sign is unsure.", "The remaining notes are on the crystal's structure and ground state.", "Without a U, the gap in r²SCAN of a compound with moments on an open d shell can be several times too narrow."]}, "run_times": {"this_property": ["r²SCAN relaxation in a fixed cell, 7 runs (14 atoms, 192 k-points, spin-polarised): from 33 s (2 steps) to 61 s (5 steps) on 16 vCPUs (AMD EPYC), summing to 5.7 min.", "r²SCAN single point with band energies, 3 runs (14 atoms, 192 k-points, bands at 123 k-points, spin-polarised): 26 to 37 s each on 16 vCPUs (AMD EPYC), summing to 97 s.", "Together these used 2.0 vCPU-hours."]}}